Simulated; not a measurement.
{"formula": "Sr3Ca4Sn4", "space_group": "Immm", "property": "refractive index and optical absorption", "method": {"name": "r²SCAN with spin–orbit coupling, by independent particles, with the shift that would give HSE06's gap without the coupling, and without excitons, local fields or phonons", "program": "dft", "known_error": "In our tests it missed 15 measured gaps of compounds of Tl, Pb or Bi by 0.4 eV on average, mostly too low, and eight refractive indices were 4% too high."}, "notes": ["Each transition is smeared by 0.1 eV, which limits how well an onset is placed."], "caution": "The crystal's structure or ground state is in some doubt; see the notes after the results.", "structure": {"cell": {"a": 5.211, "b": 8.359, "c": 17.514}, "sites": [["Sr", "2a", 0, 0, 0], ["Sr", "4j", 0.5, 0, 0.3931], ["Ca", "8l", 0, 0.2907, 0.3261], ["Sn", "4h", 0, 0.1827, 0.5], ["Sn", "4i", 0, 0, 0.2103]], "relaxed_in": "r²SCAN", "starting_structure": "a calculated one from the Alexandria database"}, "values": {"refractive_index_at_long_wavelengths": 3.79, "electronic_permittivity": 14.4, "refractive_index_at_589_nm": 4.31, "refractive_index_at_589_nm_by_polarisation": {"along a": 3.78, "along b": 4.78, "along c": 4.52}, "birefringence_at_long_wavelengths": 0.573, "birefringence_at_589_nm": 0.998, "abbe_number": null, "onset_of_direct_absorption_at_1_per_μm_eV": 0.57, "onset_above_band_gap_eV": 0.29, "onset_of_direct_absorption_at_10_per_μm_eV": 1.29, "direct_absorption_at_589_nm_per_μm": 52, "efficiency_of_an_ideal_solar_cell_0.5_μm_thick_by_direct_absorption_percent": 3.8}, "ground_state": {"method": "r²SCAN", "program": "dft", "energy_above_hull_meV_per_atom": 64, "magnetic_order": "none"}, "notes_on_the_results": {"notes": ["Every transition is moved up by 0.11 eV, which without the coupling would make the least direct gap 0.31 eV, as in HSE06. The coupling narrows r²SCAN's least direct gap by 0.03 eV, to 0.17 eV, which the shift makes 0.29 eV. It narrows r²SCAN's band gap by 0.03 eV, and the same change turns the 0.31 eV in HSE06 into 0.29 eV.", "Some polarisation reaches 1 per μm at 0.51 eV, and at 1.00 eV all of them do, a spread of 0.49 eV. By axis, it is first reached at 1.00 eV along a, 0.51 eV along b and 0.60 eV along c. In between, the strongest absorption falls back to 1.6 per μm, at 0.88 eV.", "Up to 7 eV, the mean ε₂, smoothed by 0.1 eV, has a peak of 20 at 2.2 eV.", "Light of 589 nm lies above the direct gap, so the index there is the real part of a complex one, which we haven't tested and which can change fast with the wavelength. The mean index doesn't rise from 656 nm to 486, where it is 4.70 and 3.46, so it has no Abbe number.", "Sunlight (AM1.5G) offers 69.0 mA/cm² above the band gap of 0.29 eV, of which a film 500 nm thick on a mirror, with no reflection at its front, absorbs 60.6. With only the radiative loss of a perfect absorber with that gap, a film's efficiency would be 3.8%.", "Without the coupling, by the same functional and shift, absorption would reach 1 per μm at 0.99 eV, which is 0.68 eV above its band gap of 0.31 eV; the spread between polarisations would be 0.52 eV; at 589 nm the absorption would be 55 per μm and the index 4.33; a film's efficiency would be 4.5%.", "The onsets share the error of HSE06's gap. In our tests on 27 semiconductors to which it gave under 1 eV, HSE06 missed the measured gap by 0.2 eV on average.", "The remaining notes are on the crystal's structure and ground state.", "In r²SCAN, a gap as narrow as this crystal's is often half the real one, or less."]}, "run_times": {"this_property": ["r²SCAN single point (11 atoms, 24 k-points): 9 s on 4 vCPUs (Intel Xeon).", "HSE06 single point with band energies, 7 runs (11 atoms, 48 k-points): from 19 s to 60 s (both of those: bands at 11 k-points) on 16 vCPUs, summing to 4.8 min.", "r²SCAN+SOC single point with band energies (11 atoms, 48 k-points, with a search for the band edges over many further k-points): 12 s on 16 vCPUs (AMD EPYC).", "r²SCAN+SOC ground state and band symmetries (11 atoms, 6×6×6 k-mesh): 2.3 min on 16 vCPUs (Intel Xeon).", "r²SCAN+SOC single point with independent-particle optics (11 atoms, 243 k-points, 1,944-point k-mesh for the optics, 328 bands): 7.6 min on 16 vCPUs (AMD EPYC).", "r²SCAN single point with independent-particle optics (11 atoms, 243 k-points, 1,944-point k-mesh for the optics, 164 bands): 52 s on 16 vCPUs (AMD EPYC).", "r²SCAN single point with independent-particle optics (11 atoms, 96 k-points, 48-point k-mesh for the optics, 164 bands, k·p interpolation between the k-points): 3.3 min on 4 vCPUs (Intel Xeon).", "Together these used 4.4 vCPU-hours."]}}